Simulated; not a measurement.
{"formula": "NbNi3", "space_group": "I4/mmm", "property": "relaxed structure and formation energy", "method": {"name": "r²SCAN", "program": "dft", "known_error": "On alloys and other crystals with few anions or none in our tests, it missed measured formation enthalpies by 0.05 eV per atom and volumes by 1.5% on average."}, "notes": ["A learned potential took the relaxation's first steps, and DFT finished it. No distortion of lower symmetry was looked for, except any that an order of spins or orbitals brings, so the crystal may be unstable against one.", "The hull is built from a list of measured and predicted phases of these elements, in the same method. Most of those were relaxed by a learned potential and then loosely by DFT, which in a few left the potential's cell as it was.", "In our tests the cohesive energies of 22 transition metals missed by 0.4 eV per atom on average, and a compound carries its elements' errors in proportion.", "The states at the Fermi level are averaged over about 0.1 eV.", "A label such as Ni1 counts that element's sites, in the structure's order.", "The formation energy is relative to bcc Nb and ferromagnetic fcc Ni.", "A real form can lie above another if it is made at high pressure or temperature. DFT can also misrank two forms, as r²SCAN puts rutile above anatase, and hcp Co above bcc."], "structure": {"cell": {"a": 3.606, "c": 7.416}, "sites": [["Nb", "2a", 0, 0, 0], ["Ni", "2b", 0, 0, 0.5], ["Ni", "4d", 0, 0.5, 0.25]], "relaxed_in": "r²SCAN", "before_relaxation": {"source": "a calculated one from the Materials Project", "space_group": "I4/mmm", "cell": {"a": 3.617, "c": 7.441}, "sites": [["Nb", "2a", 0, 0, 0], ["Ni", "2b", 0, 0, 0.5], ["Ni", "4d", 0, 0.5, 0.25]]}}, "values": {"formation_energy_eV_per_atom": -0.274, "energy_above_hull_meV_per_atom": 7, "cohesive_energy_eV_per_atom": 5.37, "band_gap_eV": 0.0, "states_at_fermi_level_per_eV_per_atom": 0.38, "unenhanced_sommerfeld_coefficient_mJ_per_K2_per_mol_of_atoms": 0.9, "density_g_per_cm3": 9.26, "volume_Å3_per_atom": 12.05, "magnetic_order": "none", "dimensions_of_bonding": 3, "is_polar": false, "nearest_neighbours_Å": {"Nb–Ni": 2.55, "Ni–Ni": 2.55}, "neighbours": {"Nb": "12 Ni (4 at 2.55 and 8 at 2.59 Å) [cuboctahedron]", "Ni1": "4 Nb at 2.55 Å and 8 Ni at 2.59 Å [cuboctahedron]", "Ni2": "8 Ni (4 at 2.55 and 4 at 2.59 Å) and 4 Nb at 2.59 Å [cuboctahedron]"}, "shortest_distances_of_other_pairs_Å": {"Nb–Nb": 3.61}, "lowest_mixture_of_other_formulas": [{"formula": "NbNi5", "space_group": "F-43m", "share_of_atoms": 0.5, "formation_energy_eV_per_atom": -0.177, "structure_is_from": "Alexandria"}, {"formula": "NbNi2", "space_group": "I4/mmm", "share_of_atoms": 0.5, "formation_energy_eV_per_atom": -0.229, "structure_is_by_analogy": true}], "energy_above_that_mixture_meV_per_atom": -71}, "measured": ["Measured on NbNi3 (Pmmn): formation enthalpy -130 kJ/mol (give or take 0.049, by calorimetry).", "Measured on NbNi3 (Pmmn): formation enthalpy -127.2 kJ/mol (powder, calorimetry).", "Measured: volume 12.14 Å³/atom (diffraction)."], "notes_on_the_results": {"notes": ["The crystal lies 7 meV per atom above another structure of this formula, a measured one (COD 1522733) in space group Pmmn. That structure has a formation energy of −0.281 eV per atom and 12.0 Å³ per atom, and is listed with 8 atoms in its primitive cell. On its own mesh of k-points, that structure's gap is zero in r²SCAN.", "The relaxed crystal is itself among the listed phases, one from the Materials Project, and the Materials Project or the COD lists a sample in its space group.", "No lower state came from starting with parallel spins."]}, "run_times": {"relaxation_and_ground_state": ["r²SCAN single point, 4 runs (4 atoms): from 3 s (800 k-points, light settings) to 17 s (800 k-points, spin-polarised, light settings) on 4 vCPUs (AMD EPYC), summing to 33 s.", "r²SCAN relaxation (4 atoms, 800 k-points, 5 steps): 14 s on 4 vCPUs (AMD EPYC).", "r²SCAN relaxation (4 atoms, 4,500 k-points, 5 steps): 15 s on 16 vCPUs (AMD EPYC).", "r²SCAN single point with band energies (4 atoms, 972 k-points, bands at 392 k-points): 8 s on 4 vCPUs (AMD EPYC).", "Together these used 7.7 vCPU-minutes."]}}